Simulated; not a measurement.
{"formula": "Cs2LiCl3", "space_group": "C2/c", "property": "Bader charges", "method": {"name": "r²SCAN+rVV10, with Bader's analysis of the density", "program": "our DFT code", "known_error": "In our tests on over 100 crystals, our DFT code's and VASP's mean charges of an element differed by 0.01 e in the median, and by about 0.3 e at most, in perchlorates, where our DFT code's match a calculation with all the electrons."}, "notes": ["A Bader charge is not an oxidation state: in a salt it's usually smaller, and in an alloy it also counts how the atoms share the space.", "Our own script averages the atoms' charges, and gives any maximum of the density on a bond between two like atoms of a non-metal or metalloid to those atoms.", "The remaining notes are on the crystal's structure and ground state.", "The gap of a halide in r²SCAN+rVV10 is typically 25 to 35% too narrow, by our tests."], "structure": {"cell": {"a": 7.016, "b": 13.767, "c": 16.191, "beta": 93.06}, "sites": [["Cs", "8f", 0.2153, 0.1928, 0.3427], ["Cs", "8f", 0.2531, 0.1077, 0.9281], ["Li", "8f", 0.2372, 0.4891, 0.3337], ["Cl", "4e", 0, 0.4084, 0.25], ["Cl", "4e", 0, 0.978, 0.25], ["Cl", "8f", 0.2033, 0.3446, 0.863], ["Cl", "8f", 0.2367, 0.1006, 0.5421]], "relaxed_in": "r²SCAN+rVV10", "starting_structure": "a calculated one from the Alexandria database"}, "values": {"mean_charges_e": {"Cs": 0.86, "Li": 0.9, "Cl": -0.87}, "mean_basin_volumes_Å3": {"Cs": 38.5, "Li": 3.6, "Cl": 37.4}}, "ground_state": {"method": "r²SCAN+rVV10", "program": "our DFT code", "energy_above_hull_meV_per_atom": 9, "magnetic_order": "none"}, "run_times": {"this_property": ["Our DFT code, r²SCAN+rVV10 single point with Bader charges (24 atoms, 75 k-points): 25 s on 16 vCPUs (AMD EPYC)."]}}